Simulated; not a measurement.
{"formula": "Tl2SrSnO6", "space_group": "R3", "property": "orbital make-up of the electronic states", "method": {"name": "r²SCAN, with Löwdin's projections of the states", "program": "our DFT code", "known_error": "In our tests on 61 crystals, our DFT code and VASP agreed within 0.05 eV on a centre and 1 point on a share nine times in ten, but another choice of orbitals often changes a share by 10 to 60% of itself, and typically moves a centre by 0.1 eV, or by 0.3 for an early metal's d and 0.7 for a metal's p."}, "notes": ["Our DFT code projects the states on free atoms' orbitals, made orthogonal by Löwdin's method, and our own script averages over energy, so counts and shares are approximate.", "A shell's centre is the mean energy of the middle 80% of its filled states, over all its element's atoms, and its marks are the means around their 10% and 90% points. Its count includes its share of the bonds, so a formally empty shell has one too.", "What a shell has below the lowest energy that is counted, as in the 2s bands of N, O and F, is left out, so its count can be short.", "Energies are from the valence-band top, and states are counted down to −12 eV, or −17 for Tl 6s and Sn 5s. A shell may have gaps between its marks, so its centre is a mean and needn't be a level. Weight in a distant band can pull a mark far out, and the centre too.", "The shares of the highest filled and the lowest empty state are means over any states that are degenerate with them. Those within 0.3 eV can differ, since a flatter band nearby can outweigh that state.", "The rest of the states lies in shells that aren't named, such as most elements' outer s, or in no orbital, as between the atoms. Most metals' empty p shells aren't projected on, so their neighbours' counts and shares take in part of that weight.", "The empty d shell of Sr is projected on for the shares, and not for the counts.", "The d shell of Sr is wide enough to take in part of the neighbours' states, so its weight in the filled states can be too high.", "These states are calculated without spin–orbit coupling, which would split Sn 5p and Tl 6p.", "The remaining notes are on the crystal's structure and ground state.", "The gap of an oxide of Zn, Cd, In or tetravalent Sn in r²SCAN is often half the real one."], "structure": {"cell": {"a": 5.762, "c": 15.208}, "sites": [["Tl", "3a", 0, 0, 0], ["Tl", "3a", 0, 0, 0.4925], ["Sr", "3a", 0, 0, 0.2206], ["Sn", "3a", 0, 0, 0.7049], ["O", "9b", 0.004, 0.3604, 0.4365], ["O", "9b", 0.0265, 0.7422, 0.6136]], "relaxed_in": "r²SCAN", "starting_structure": "a calculated one from the Alexandria database"}, "values": {"filled_shells": {"Tl 6s": {"electrons_per_atom": 0.8, "centre_eV": -5.0, "lower_mark_eV": -6.3, "upper_mark_eV": -3.2}, "Tl 6p": {"electrons_per_atom": 0.7, "centre_eV": -2.36, "lower_mark_eV": -4.0, "upper_mark_eV": -1.1}, "Sn 5s": {"electrons_per_atom": 0.7, "centre_eV": -5.61, "lower_mark_eV": -6.7, "upper_mark_eV": -4.4}, "Sn 5p": {"electrons_per_atom": 0.9, "centre_eV": -3.04, "lower_mark_eV": -5.0, "upper_mark_eV": -1.9}, "O 2p": {"electrons_per_atom": 5.0, "centre_eV": -1.66, "lower_mark_eV": -4.6, "upper_mark_eV": -0.2}}, "shares_within_0.3_eV_of_the_valence_band_top_percent": {"O 2p": 93, "Sr 4d": 1, "Tl 6p": 1, "the rest": 6}, "shares_within_0.3_eV_of_the_conduction_band_bottom_percent": {"O 2p": 37, "Tl 6s": 26, "Sn 5s": 4, "Tl 6p": 2, "Sn 5p": 2, "the rest": 29}, "shares_of_the_highest_filled_state_percent": {"O 2p": 94, "the rest": 5}, "shares_of_the_lowest_empty_state_percent": {"O 2p": 34, "Tl 6s": 26, "Sn 5s": 5, "Sn 5p": 2, "Tl 6p": 1, "the rest": 32}}, "ground_state": {"method": "r²SCAN", "program": "our DFT code", "energy_above_hull_meV_per_atom": 64, "magnetic_order": "none"}, "run_times": {"this_property": ["Our DFT code, r²SCAN single point with density of states, 2 runs (10 atoms, 6×6×6 k-mesh, 12×12×12 k-mesh for the density of states): 35 to 47 s each on 16 vCPUs (Intel Xeon).", "Of these, the runs added for the analysis of the shells (methods run: r²SCAN) used 9.3 vCPU-minutes.", "Of these, the runs added for the analysis of the band edges (methods run: r²SCAN) used 13 vCPU-minutes.", "A calculation may also rest on runs that weren't added for it."]}}